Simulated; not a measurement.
{"formula": "MgCdGe2As4", "space_group": "I-4", "property": "Seebeck coefficient against doping and temperature", "of": {"carriers": "electrons"}, "method": {"name": "Boltzmann equation at a constant relaxation time, on HSE06's bands with spin–orbit coupling, as our own script fitted them to its levels and r²SCAN's", "program": "The DFT code and BoltzTraP2 26.3.1", "known_error": "In our tests on 16 doped crystals with gaps under 1 eV in r²SCAN, it missed 66 measured coefficients by 20 μV/K in the median, and nine in ten by under 70."}, "notes": ["BoltzTraP2 interpolated the bands from 215 k-points that symmetry leaves distinct, and misses further points near the edges by about 1 meV.", "Each mass is that of one parabolic band with as many electrons and the same conductivity or Seebeck coefficient.", "The values without an axis are for grains of all orientations side by side.", "While one sign of carrier conducts, the coefficient depends on how the relaxation time changes with energy, and not on its length. The second set of values has scattering in proportion to the density of states, which in doped crystals missed measurements by more, nearly always falling short, and sometimes had the wrong sign.", "Doping only moves the Fermi level in the static crystal's bands, which is crude at 10²¹ per cm³. Phonon drag and polarons are left out, and whether the crystal can be so doped or so heated isn't calculated."], "caution": "Some of these results are doubtful; see the notes after them.", "values": {"net_doping_per_cm3": [1e+18, 1e+19, 1e+20, 1e+21], "seebeck_coefficient_microvolt_per_K": {"300 K": [-181, -57, -55, null], "600 K": [-271, -114, -102, null], "900 K": [-350, -187, -148, null]}, "seebeck_coefficient_with_scattering_by_density_of_states_microvolt_per_K": {"300 K": [-131, -23, 62, null], "600 K": [-208, -53, 56, null], "900 K": [-264, -90, 32, null]}, "seebeck_coefficient_by_axis_microvolt_per_K": {"a": {"300 K": [-182, -58, -57, null], "600 K": [-272, -116, -105, null], "900 K": [-353, -191, -152, null]}, "c": {"300 K": [-179, -55, -50, null], "600 K": [-268, -110, -94, null], "900 K": [-343, -179, -138, null]}}, "conductivity_over_relaxation_time_1e18_per_ohm_m_s": {"300 K": [0.31, 2.5, 13, null], "600 K": [0.28, 2.4, 13, null], "900 K": [0.23, 2.0, 12, null]}, "conductivity_over_relaxation_time_by_axis_1e18_per_ohm_m_s": {"a": {"300 K": [0.32, 2.6, 14, null], "600 K": [0.28, 2.4, 14, null], "900 K": [0.24, 2.1, 12, null]}, "c": {"300 K": [0.31, 2.4, 11, null], "600 K": [0.27, 2.3, 11, null], "900 K": [0.22, 1.9, 10, null]}}, "undoped_seebeck_coefficient_microvolt_per_K": {"600 K": -620, "900 K": -410}, "undoped_seebeck_coefficient_with_scattering_by_density_of_states_microvolt_per_K": {"600 K": -920, "900 K": -612}, "undoped_seebeck_coefficient_by_axis_microvolt_per_K": {"a": {"600 K": -652, "900 K": -427}, "c": {"600 K": -557, "900 K": -374}}, "undoped_conductivity_over_relaxation_time_1e18_per_ohm_m_s": {"600 K": 5.6e-05, "900 K": 0.004}, "undoped_conductivity_over_relaxation_time_by_axis_1e18_per_ohm_m_s": {"a": {"600 K": 5.6e-05, "900 K": 0.0041}, "c": {"600 K": 5.7e-05, "900 K": 0.004}}, "undoped_carriers_of_each_sign_per_cm3": {"600 K": 160000000000000.0, "900 K": 1.4e+16}, "fermi_level_above_the_conduction_band_bottom_eV": {"300 K": [0.03, 0.18, 0.49, null], "600 K": [-0.02, 0.16, 0.45, null], "900 K": [-0.1, 0.11, 0.39, null]}, "conductivity_mass_in_electron_masses": {"300 K": [0.09, 0.11, 0.21, null], "600 K": [0.1, 0.12, 0.22, null], "900 K": [0.12, 0.14, 0.24, null]}, "seebeck_mass_in_electron_masses": {"300 K": [0.081, 0.089, 0.4, null], "600 K": [0.087, 0.098, 0.4, null], "900 K": [0.11, 0.13, 0.43, null]}, "highest_power_factor_over_relaxation_time_1e10_W_per_m_K2_s": {"300 K": 4.8, "600 K": 19, "900 K": 44}, "doping_at_that_power_factor_per_cm3": {"300 K": 1e+20, "600 K": 2e+20, "900 K": 2e+20}, "seebeck_coefficient_at_that_power_factor_microvolt_per_K": {"300 K": -57, "600 K": -105, "900 K": -141}, "with_a_coefficient_of_at_least_100_microvolt_per_K": {"highest_power_factor_over_relaxation_time_1e10_W_per_m_K2_s": {"300 K": 1.1}, "doping_at_that_power_factor_per_cm3": {"300 K": 2e+18}, "seebeck_coefficient_at_that_power_factor_microvolt_per_K": {"300 K": -136}}, "gap_of_these_bands_eV": 1.1}, "structure": {"cell": {"a": 5.949, "c": 11.142}, "sites": [["Mg", "2a", 0, 0, 0], ["Cd", "2c", 0, 0.5, 0.25], ["Ge", "2b", 0, 0, 0.5], ["Ge", "2d", 0, 0.5, 0.75], ["As", "8g", 0.2232, 0.2532, 0.6232]], "relaxed_in": "r²SCAN+rVV10", "starting_structure": "a calculated one from the Open Quantum Materials Database"}, "ground_state": {"method": "r²SCAN+rVV10", "program": "dft", "energy_above_hull_meV_per_atom": 6, "magnetic_order": "none"}, "notes_on_the_results": {"notes": ["The bands are r²SCAN's, corrected by a fit to HSE06's own levels at 39 k-points. Near the edges the fit misses a point that is left out of it by about 2 meV, on average.", "The bands have a gap of 1.10 eV, against a gap of 0.74 eV in r²SCAN with spin–orbit coupling.", "Within 0.3 eV of their bottom, the conduction bands have minima at Γ (one valley).", "The undoped values hang on the gap, and the coefficient above all on the assumption that electrons and holes have the same relaxation time. At 600 and 900 K they hold only for a perfect crystal, since a real one's defects can outnumber so few carriers. At 600 K the coefficient can be tens of μV/K off, since the sums count no state over 18 kT from the Fermi level. At 300 K the gap is too wide for the sums to give them.", "A null Seebeck coefficient at one doping is where the Fermi level would lie over 0.5 eV beyond the gap, which wasn't calculated.", "The highest power factor is sought among the dopings of 10¹⁷ to 10²¹ per cm³ that give the coefficient the carriers' own sign, and leave the Fermi level within 0.5 eV of the gap. At 300, 600 and 900 K it is still rising at one of those limits. At 300 K its coefficient is under 100 μV/K in size, so the carriers' own conduction of heat would leave a poor thermoelectric.", "The remaining notes are on the crystal's structure and ground state.", "At its size, the gap in r²SCAN+rVV10 is typically 20 to 40% too narrow, by our tests, and can be under half the real one."]}, "run_times": {"this_property": ["r²SCAN single point, 2 runs (8 atoms): 10 s (4×4×4 k-mesh) and 13 s (200 k-points) on 4 vCPUs.", "r²SCAN single point with band energies, 2 runs (8 atoms, 128 k-points): 9 s (bands at 3 k-points) and 23 s (bands at 97 k-points) on 4 vCPUs.", "r²SCAN+SOC single point with band energies, 6 runs (8 atoms, 5×5×5 k-mesh): from 14 s (bands at 3 k-points) to 48 s (bands at 88 k-points) on 16 vCPUs (AMD EPYC), summing to 2.6 min.", "Gaussian-process model of a hybrid's correction to the bands, 3 runs: 1 to 2 s each on 4 vCPUs (Intel Xeon), summing to 5 s.", "HSE06+SOC single point with band energies, 2 runs (8 atoms, 16 k-points, light settings): 3.5 min (bands at 15 k-points) and 3.7 min (bands at 19 k-points) on 16 vCPUs (AMD EPYC).", "BoltzTraP2, band interpolation and Boltzmann transport (8 atoms, 14 bands, 215 irreducible k-points): 12 s on 4 vCPUs (Intel Xeon).", "BoltzTraP2, band interpolation and search for valleys (8 atoms, 14 bands, 215 irreducible k-points): 9 s on 4 vCPUs (Intel Xeon).", "Together these used 2.7 vCPU-hours."]}}